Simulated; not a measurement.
{"formula": "K6Cd2O5", "space_group": "Cm", "property": "refractive index and optical absorption", "method": {"name": "r²SCAN by independent particles, moved to HSE06's gap, without excitons, local fields, phonons or spin–orbit coupling", "program": "dft", "known_error": "In our tests on 54 crystals with direct gaps over 1.2 eV, it missed the refractive index measured below the gap by 3% on average, while Abbe numbers were about a quarter too high, and absorption near the edge was often only half the measured."}, "notes": ["The onsets share the error of HSE06's gap. In our tests on 31 oxides and halides of Zn, Cd, Ga, In, Ge, Sn or Sb, HSE06's gap was nearly always narrower than the measured one, by 0.55 eV on average.", "The remaining notes are on the crystal's structure and ground state.", "The gap of an oxide of Zn, Cd, In or tetravalent Sn in r²SCAN is often half the real one."], "structure": {"cell": {"a": 6.81, "b": 12.227, "c": 6.863, "beta": 99.45}, "sites": [["K", "2a", 0, 0, 0], ["K", "2a", 0.3577, 0, 0.3712], ["K", "4b", 0.1451, 0.2711, 0.6593], ["K", "4b", 0.2177, 0.2694, 0.1546], ["Cd", "2a", 0.4571, 0, 0.8638], ["Cd", "2a", 0.9119, 0, 0.4781], ["O", "2a", 0.6968, 0, 0.6673], ["O", "4b", 0.0407, 0.1344, 0.3506], ["O", "4b", 0.395, 0.1587, 0.9139]], "relaxed_in": "r²SCAN", "starting_structure": "a calculated one from the Open Quantum Materials Database"}, "values": {"refractive_index_at_long_wavelengths": 1.78, "electronic_permittivity": 3.16, "refractive_index_at_589_nm": 1.88, "refractive_index_at_589_nm_by_polarisation": {"at 47° from c": 1.76, "along b": 1.91, "at 37° from a": 1.96}, "birefringence_at_long_wavelengths": 0.129, "birefringence_at_589_nm": 0.199, "abbe_number": null, "onset_of_direct_absorption_at_1_per_μm_eV": 2.57, "onset_above_band_gap_eV": 0.13, "onset_of_direct_absorption_at_10_per_μm_eV": 3.46, "direct_absorption_at_589_nm_per_μm": 0, "efficiency_of_an_ideal_solar_cell_0.5_μm_thick_by_direct_absorption_percent": 10.9}, "ground_state": {"method": "r²SCAN", "program": "dft", "energy_above_hull_meV_per_atom": 59, "magnetic_order": "none"}, "notes_on_the_results": {"notes": ["Every transition is moved up by 0.89 eV, which makes the least direct gap 2.47 eV, as in HSE06. The band gap in HSE06 is 2.44 eV, and without phonons nothing is absorbed between the two.", "The transition across r²SCAN's least direct gap, at Γ, is weak: its Kane energy 2|p|²/m is 0.27 eV, as a mean over polarisations. No transition at that point up to 3.0 eV higher has a mean Kane energy of 1 eV.", "Some polarisation reaches 1 per μm at 2.48 eV, and at 3.09 eV all of them do, a spread of 0.61 eV. The first polarisation lies along b and the last at 47° from c, 90° apart.", "Up to 9 eV, the mean ε₂, smoothed by 0.1 eV, has peaks of 2.3 at 4.7 eV, 2.1 at 5.8 eV, 2.1 at 6.4 eV and 2.5 at 7.3 eV.", "The mean index rises by 0.1378 from 656 to 486 nm, for an Abbe number of 6.4, which doesn't count, since the crystal absorbs at or near those wavelengths.", "Sunlight (AM1.5G) offers 6.9 mA/cm² above the band gap of 2.44 eV, of which a film 500 nm thick on a mirror, with no reflection at its front, absorbs 5.5. With only the radiative loss of a perfect absorber with that gap, a film's efficiency would be 10.9%."]}, "run_times": {"this_property": ["HSE06 single point with band energies (13 atoms, 36 k-points, bands at 4 k-points): 36 s on 16 vCPUs (Intel Xeon).", "r²SCAN single point with independent-particle optics (13 atoms, 60 k-points, 30-point k-mesh for the optics, 116 bands, k·p interpolation between the k-points): 82 s on 4 vCPUs (Intel Xeon).", "r²SCAN single point with independent-particle optics (13 atoms, 60 k-points, 1 k-point for the optics, 22 empty bands): 31 s on 4 vCPUs (Intel Xeon).", "Together these used 17 vCPU-minutes."]}}